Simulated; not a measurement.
{"formula": "Sc2SbO", "space_group": "Pmmn", "property": "electric field gradients and quadrupole couplings", "method": {"name": "r²SCAN", "program": "dft", "known_error": "In our tests on 74 crystals, 83 quadrupole couplings of various elements lay typically 10% from the measured ones, and within 25% four times in five, though small ones can be far off."}, "notes": ["Spin–orbit coupling is left out, which can move the gradients at and beside Sb. In our tests it moved some heavy elements' by next to nothing, and Bi's in Bi₂Se₃ by over half."], "caution": "Some of these results are doubtful; see the notes after them.", "structure": {"origin_choice": 2, "cell": {"a": 4.137, "b": 4.201, "c": 8.295}, "sites": [["Sc", "2a", 0.25, 0.25, 0.1664], ["Sc", "2b", 0.25, 0.75, 0.4939], ["Sb", "2a", 0.25, 0.25, 0.8107], ["O", "2a", 0.25, 0.25, 0.4297]], "relaxed_in": "r²SCAN", "starting_structure": "a calculated one from the Alexandria database"}, "values": {"sites": null}, "ground_state": {"method": "r²SCAN", "program": "dft", "energy_above_hull_meV_per_atom": 45, "magnetic_order": "none"}, "notes_on_the_results": {"notes": ["The gradients are for atoms at rest. Vzz is the tensor's principal value of largest size, in 10²¹ V/m², and η its asymmetry. C_Q is the size of eQVzz/h, for ¹²¹Sb, which has spin 5/2 and Q = −543 mb (Stone, IAEA, INDC(NDS)-0833, 2021). A site's number counts its element's sites in the structure's order. None is given as a value, since a gradient at Sb didn't settle.", "The gradient at Sb didn't settle, since its Vzz of about +0.26 changes by 0.10 on a coarser mesh of k-points.", "Vzz at other sites: Sc1 −2.79, Sc2 +6.38, O −1.77.", "At another element's site that isn't called unsure, a coarser mesh of k-points may change the gradient by up to a quarter, or by 0.04 × 10²¹ V/m² where it is small."]}, "run_times": {"this_property": ["r²SCAN single point with electric field gradients, 2 runs (8 atoms): 9 s (1,296 k-points) and 15 s (2,744 k-points) on 16 vCPUs (AMD EPYC)."]}}